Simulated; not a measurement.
{"formula": "CuZn(SO4)2", "space_group": "P2_1/c", "property": "relaxed structure and formation energy", "method": {"name": "r²SCAN+U (U = 3 eV on Cu)", "program": "dft", "known_error": "On oxides, oxysalts and halides of mono- and divalent Cu in our tests, each left out of the fit of its elements' energies, it missed measured formation enthalpies by 0.02 eV per atom on average. Its competing phases and elements may have used one too. Put on one zero, their energies agreed within 0.13 meV per atom in nine of ten, but about one magnetic run in fifty ended in another state."}, "notes": ["A learned potential took the relaxation's first steps, and DFT finished it. No distortion of lower symmetry was looked for, except any that an order of spins or orbitals brings, so the crystal may be unstable against one.", "The hull is built from a list of measured and predicted phases of these elements, in the same method. Most of those were relaxed by a learned potential and then loosely by DFT, which in a few left the potential's cell as it was.", "The energies of the metals with a U, and of O₂, F₂ and Cl₂, each have a shift that is fitted to measured formation enthalpies.", "A label such as O1 counts that element's sites, in the structure's order.", "Our list of phases has no other structure of this formula, so none was compared.", "In our tests on ten oxides and oxychlorides of divalent Cu, the gap in r²SCAN with a U missed measured ones by 0.4 eV on average, and was from 1.0 too narrow to 0.4 too wide.", "r²SCAN+U can choose the wrong magnetic order, or give one to a crystal that really has none."], "caution": "Some of these results are doubtful; see the notes after them.", "values": {"formation_energy_eV_per_atom": -1.505, "energy_above_hull_meV_per_atom": 0, "band_gap_eV": 2.15, "gap_is_direct": false, "least_direct_gap_eV": 2.16, "density_g_per_cm3": 3.87, "volume_Å3_per_atom": 11.47, "magnetic_order": "antiferromagnetic", "kind_of_order_is_decided_in_this_method": true, "net_moment_μB_per_formula_unit": 0.0, "dimensions_of_bonding": 3, "is_polar": false, "nearest_neighbours_Å": {"S–O": 1.46, "Cu–O": 1.92, "Zn–O": 2.0}, "neighbours": {"Cu": "6 O (2 at 1.92, 2 at 2.01 and 2 at 2.60 Å)", "Zn": "6 O (2 at 2.00, 2 at 2.11 and 2 at 2.15 Å) [ZnO₆ octahedron, angles 80 to 100°]", "S": "4 O (1 at 1.46, 2 at 1.47 and 1 at 1.52 Å)", "O1": "1 S at 1.46 Å and 1 Zn at 2.00 Å (S–O–Zn 135°)", "O2": "1 S at 1.52 Å, 1 Cu at 2.01 Å and 1 Zn at 2.15 Å", "O3": "1 S at 1.47 Å and 1 Cu at 1.92 Å (S–O–Cu 138°)", "O4": "1 S at 1.47 Å, 1 Zn at 2.11 Å (S–O–Zn 133°) and 1 Cu at 2.60 Å"}, "shortest_distances_of_other_pairs_Å": {"Cu–Zn": 3.37}, "lowest_mixture_of_other_formulas": [{"formula": "CuSO4", "space_group": "Pnma", "share_of_atoms": 0.5, "formation_energy_eV_per_atom": -1.33, "structure_is_from": "the Materials Project"}, {"formula": "ZnSO4", "space_group": "Cmcm", "share_of_atoms": 0.5, "formation_energy_eV_per_atom": -1.666, "structure_is_by_analogy": true}], "energy_above_that_mixture_meV_per_atom": -7}, "structure": {"cell": {"a": 4.83, "b": 8.475, "c": 7.956, "beta": 122.32}, "sites": [["Cu", "2a", 0, 0, 0], ["Zn", "2d", 0.5, 0, 0.5], ["S", "4e", 0.1894, 0.1822, 0.7275], ["O", "4e", 0.1226, 0.6357, 0.9492], ["O", "4e", 0.1855, 0.1392, 0.2407], ["O", "4e", 0.2373, 0.1223, 0.915], ["O", "4e", 0.4684, 0.1319, 0.7144]], "relaxed_in": "r²SCAN+U (U = 3 eV on Cu)", "before_relaxation": {"source": "a guess, made by putting other elements into another crystal's structure, and relaxing or resizing it with learned potentials", "space_group": "P2_1/c", "cell": {"a": 4.875, "b": 8.441, "c": 7.933, "beta": 121.66}, "sites": [["Cu", "2a", 0, 0, 0], ["Zn", "2d", 0.5, 0, 0.5], ["S", "4e", 0.1836, 0.1839, 0.7266], ["O", "4e", 0.1266, 0.6384, 0.9461], ["O", "4e", 0.1835, 0.1358, 0.2401], ["O", "4e", 0.2327, 0.128, 0.9171], ["O", "4e", 0.4548, 0.1312, 0.7098]]}}, "notes_on_the_results": {"notes": ["The formation energy is relative to Cu's fitted energy, hcp Zn, orthorhombic S₈ and O₂'s fitted energy.", "The ZnSO₄ in the mixture lies 2 meV per atom below a measured form, which is in space group Pnma (COD 9009831).", "The relaxed crystal is itself among the listed phases, one built by analogy with a form of CuMgS₂O₈.", "Occupations of the d shells' natural orbitals, out of 1 for each spin, with U = 3 eV on Cu: Cu, majority 1.00 × 2, 0.99 × 3 and minority 1.00 × 2, 0.99 × 2, 0.28.", "The electrons with a U may settle in several states, and this is the lowest that a search found in this cell.", "The band gap is indirect, from the zone-boundary point k = (0.5, 0.5, −0.5) to a point near k = (0.21, 0.49, −0.51). The least direct gap lies at the zone-boundary point k = (0.5, 0.5, −0.5). Here k is in the reciprocal axes of the conventional cell."]}, "run_times": {"relaxation_and_ground_state": ["The learned potential PET-MAD, first guess at the structure, which DFT may not use (24 atoms): 18 s on 4 vCPUs (AMD EPYC).", "r²SCAN+U single point, 4 runs (24 atoms, 36 k-points): from 10 s (light settings) to 21 s (spin-polarised) on 4 vCPUs (AMD EPYC), summing to 68 s.", "r²SCAN+U single point, 15 runs (spin-polarised): from 9 s (24 atoms, 24 k-points, light settings) to 35 s (24 atoms, 144 k-points) on 16 vCPUs (AMD EPYC), summing to 3.9 min.", "r²SCAN+U search for the lowest filling of the orbitals, 2 runs (24 atoms, 12 k-points, spin-polarised, light settings): 18 to 57 s each on 4 vCPUs (AMD EPYC).", "r²SCAN+U relaxation (24 atoms, 36 k-points, spin-polarised, 6 steps): 17 s on 16 vCPUs (AMD EPYC).", "r²SCAN+U single point with band energies, 3 runs (24 atoms, 144 k-points, spin-polarised): from 36 s (bands at 51 k-points) to 48 s (bands at 102 k-points) on 16 vCPUs (AMD EPYC), summing to 2.0 min.", "Together these used 1.8 vCPU-hours."]}}